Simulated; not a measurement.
{"formula": "Y8Sn5Ge", "space_group": "I-4", "property": "relaxed structure and formation energy", "method": {"name": "r²SCAN", "program": "dft", "known_error": "On alloys and other crystals with few anions or none in our tests, it missed measured formation enthalpies by 0.05 eV per atom and volumes by 1.5% on average. Its competing phases and elements may have used any of our builds. Put on one zero, their energies agreed within 0.13 meV per atom in nine of ten, but about one magnetic run in fifty ended in another state."}, "notes": ["A learned potential took the relaxation's first steps, and DFT finished it. No distortion of lower symmetry was looked for, except any that an order of spins or orbitals brings, so the crystal may be unstable against one.", "The values with spin–orbit coupling rest on a further run, with no atom moved. All the others leave it out.", "The hull is built from a list of measured and predicted phases of these elements, in the same method. Most of those were relaxed by a learned potential and then loosely by DFT, which in a few left the potential's cell as it was.", "In our tests the cohesive energies of 22 transition metals missed by 0.4 eV per atom on average, and a compound carries its elements' errors in proportion.", "The states at the Fermi level are averaged over about 0.1 eV.", "A label such as Y1 counts that element's sites, in the structure's order.", "The formation energy is relative to hcp Y (ferromagnetic in r²SCAN, unlike the real metal; the moments lower that metal by about 40 meV per Y atom), grey Sn and diamond Ge.", "Our list of phases has no other structure of this formula, so none was compared.", "r²SCAN puts grey tin, the reference for Sn, about 0.1 eV per atom too far below white tin, the metal (against the real difference in Mehl et al., arXiv:2010.07168). So a metal's formation energy can be about 0.1 eV too high for each Sn atom, as our fit to measured intermetallics also finds, with a wide scatter. That changes its energy above the hull only where elemental Sn is a competing phase."], "structure": {"cell": {"a": 9.203, "c": 9.278}, "sites": [["Y", "8g", 0.0673, 0.1901, 0.3039], ["Y", "8g", 0.0704, 0.3217, 0.9478], ["Sn", "2a", 0, 0, 0], ["Sn", "8g", 0.1228, 0.2499, 0.6263], ["Ge", "2c", 0, 0.5, 0.25]], "relaxed_in": "r²SCAN", "before_relaxation": {"source": "a calculated one from the Alexandria database", "space_group": "I-4", "cell": {"a": 9.211, "c": 9.291}, "sites": [["Y", "8g", 0.068, 0.1899, 0.3035], ["Y", "8g", 0.0709, 0.3223, 0.9489], ["Sn", "2a", 0, 0, 0], ["Sn", "8g", 0.1223, 0.2498, 0.6266], ["Ge", "2c", 0, 0.5, 0.25]]}}, "values": {"formation_energy_eV_per_atom": -0.897, "energy_above_hull_meV_per_atom": 11, "cohesive_energy_eV_per_atom": 4.69, "band_gap_eV": 0.0, "states_at_fermi_level_per_eV_per_atom": 0.1, "unenhanced_sommerfeld_coefficient_mJ_per_K2_per_mol_of_atoms": 0.23, "density_g_per_cm3": 5.82, "volume_Å3_per_atom": 28.06, "magnetic_order": "none", "formation_energy_with_spin_orbit_eV_per_atom": -0.899, "band_gap_with_spin_orbit_eV": 0.0, "states_at_fermi_level_with_spin_orbit_per_eV_per_atom": 0.1, "dimensions_of_bonding": 3, "is_polar": false, "nearest_neighbours_Å": {"Y–Ge": 2.96, "Y–Sn": 3.05}, "neighbours": {"Y1": "1 Ge at 2.96 Å, 5 Sn at 3.05 to 3.40 Å and 3 Y (1 at 3.52, 1 at 3.59 and 1 at 3.71 Å)", "Y2": "5 Sn at 3.07 to 3.34 Å, 1 Ge at 3.31 Å and 3 Y (1 at 3.52, 1 at 3.53 and 1 at 3.59 Å)", "Sn1": "8 Y (4 at 3.07 and 4 at 3.38 Å)", "Sn2": "8 Y at 3.05 to 3.40 Å", "Ge": "8 Y (4 at 2.96 and 4 at 3.31 Å)"}, "lowest_mixture_of_other_formulas": [{"formula": "Y4Sn3", "space_group": "I-43d", "share_of_atoms": 0.833, "formation_energy_eV_per_atom": -0.887, "structure_is_by_analogy": true}, {"formula": "Y4Ge3", "space_group": "I-43d", "share_of_atoms": 0.167, "formation_energy_eV_per_atom": -1.013, "structure_is_by_analogy": true}], "energy_above_that_mixture_meV_per_atom": 11}, "notes_on_the_results": {"notes": ["No lower state came from starting with parallel spins.", "It has no gap, as the valence and conduction bands overlap, by at least 0.24 eV.", "With spin–orbit coupling it has no gap, as the valence and conduction bands overlap by at least 0.22 eV. Without it there is none, as they overlap by at least 0.24 eV. The two overlaps come from different k-points, so a change in them needn't all be the coupling's."]}, "run_times": {"relaxation_and_ground_state": ["The learned potential PET-MAD, first guess at the structure, which DFT may not use (14 atoms): 16 s on 4 vCPUs (AMD EPYC).", "r²SCAN single point, 2 runs (14 atoms): 20 s (96 k-points, light settings) and 25 s (3×3×3 k-mesh, spin-polarised) on 4 vCPUs (AMD EPYC).", "r²SCAN single point, 3 runs (14 atoms): from 12 s (96 k-points, spin-polarised, light settings) to 16 s (256 k-points) on 16 vCPUs (AMD EPYC), summing to 41 s.", "r²SCAN relaxation (14 atoms, 96 k-points, 4 steps): 14 s on 16 vCPUs (AMD EPYC).", "r²SCAN single point with band energies, 3 runs (14 atoms, 108 k-points): from 13 s (bands at 23 k-points) to 41 s (bands at 283 k-points) on 16 vCPUs (AMD EPYC), summing to 74 s.", "r²SCAN single point with density of states (14 atoms, 4×4×4 k-mesh, 8×8×8 k-mesh for the density of states): 17 s on 16 vCPUs (AMD EPYC).", "r²SCAN+SOC single point with density of states (14 atoms, 4×4×4 k-mesh, 8×8×8 k-mesh for the density of states): 62 s on 16 vCPUs (AMD EPYC).", "r²SCAN+SOC single point with band energies (14 atoms, 4×4×4 k-mesh, bands at 11 k-points): 30 s on 16 vCPUs (AMD EPYC).", "Together these used 68 vCPU-minutes."]}}